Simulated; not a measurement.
{"formula": "Ga3AlSb4", "space_group": "P-43m", "property": "point defect", "of": {"defect": "Ga on Al's site"}, "method": {"name": "r²SCAN+rVV10 supercell at one k-point, searched from several starting structures in PBEsol, corrected for its size, and set against HSE06's band edges", "program": "VASP 6.6.1, with our DFT code for the band edges and the permittivity, and pydefect 0.10.1 for the correction", "known_error": "This sort of defect wasn't checked systematically, but donors' levels deeper than 0.1 eV were 0.4 eV from measured ones on average, and anion vacancies' 0.6 eV; formation energies were 0.5 eV off for Schottky and Frenkel pairs, nearly all in halides, and a like calculation of neutral oxygen vacancies was 0.8 eV off."}, "notes": ["Charges from +2 to −2 were calculated, in a supercell of 48 atoms whose images lie 10.6 Å apart. There, at one mean-value k-point, away from Γ, VASP relaxed twelve defect structures with PBEsol, and then, with r²SCAN+rVV10, the best at each charge that the defect held. A relaxation stops, often at its first step in the second functional, once it is predicted to gain under 4 meV more in the first or 8 meV in the second, and that gain is counted. One that runs out of steps may have up to 50 meV left. The size correction (after Kumagai and Oba) uses a static permittivity of 14.8.", "An electron that might trap itself beside it wasn't sought. Only the nearest neighbours are listed, so longer bonds may be left out.", "The remaining notes are on the crystal's structure and ground state.", "Without spin–orbit coupling, a narrow gap in r²SCAN+rVV10 of a compound of Sb, Te, Hg or Tl can be too wide as well as too narrow.", "With spin–orbit coupling a gap in r²SCAN+rVV10 is usually too narrow, so it needn't be nearer the real one than the gap without."], "structure": {"cell": {"a": 6.119}, "sites": [["Ga", "3c", 0, 0.5, 0.5], ["Al", "1a", 0, 0, 0], ["Sb", "4e", 0.2507, 0.2507, 0.2507]], "relaxed_in": "r²SCAN+rVV10", "starting_structure": "an ordered model of a disordered alloy, made by putting other elements into a structure from the Materials Project or the Crystallography Open Database and relaxing it with the learned potential PET-OMat"}, "values": {"host_band_gap_eV": 1.06, "stable_charges": [0], "transition_levels": [], "formation_energy_with_fermi_level_at_valence_band_top_eV": {"0": -0.06}, "formation_energy_with_fermi_level_in_mid_gap_eV": -0.06, "growth_for_these_energies": {"favours_the_defect": "most", "chemical_potentials_from_elements_at_0_K_eV": {"Ga": 0.0, "Al": -0.06}, "in_equilibrium_with": ["solid GaSb from the Materials Project"]}}, "ground_state": {"method": "r²SCAN+rVV10", "program": "our DFT code", "energy_above_hull_meV_per_atom": 2, "magnetic_order": "none"}, "notes_on_the_results": {"notes": ["Aligned by the mean electrostatic potential, HSE06's valence-band top lies 0.15 eV below r²SCAN+rVV10's, and its conduction-band bottom 0.20 eV above r²SCAN+rVV10's, whose gap is 0.71 eV with the supercell's settings. These values leave out spin–orbit coupling, which narrows the ground state's gap by 0.22 eV. Unless it is said below, a deep level stays put while those edges move, so its depth changes by that edge's shift.", "The defect is neutral at every Fermi level, with no level in the gap.", "At a charge of 0, it has 4 Sb at 2.65 Å, where Al had 4 Sb at 2.66 Å.", "These energies put the crystal 2 meV per atom above its competing phases of other formulas, which is within the functional's error, so it is taken as level with them, which narrows the chemical potentials' range or fixes them.", "When neutral it costs about nothing, so it mixes freely with the host."]}, "run_times": {"this_property": ["Our DFT code, r²SCAN single point, 2 runs (8 atoms): 6 s (54 k-points) and 10 s (256 k-points) on 4 vCPUs (AMD EPYC).", "Our DFT code, r²SCAN single point with band energies, 3 runs (8 atoms, 5×5×5 k-mesh): from 6 s (bands at 4 k-points) to 12 s (bands at 36 k-points) on 4 vCPUs (AMD EPYC), summing to 27 s.", "Our DFT code, HSE06 single point with band energies (8 atoms, 5×5×5 k-mesh, bands at 2 k-points): 44 s on 16 vCPUs (AMD EPYC).", "Our DFT code, r²SCAN DFPT Γ-point phonons, permittivity and Born charges with their ground state (8 atoms, 256 k-points, 256-point k-mesh for the density and further k-points of its own for the field's response): 49 s on 16 vCPUs (AMD EPYC).", "pydefect, finite-size charge corrections, 11 runs: 2 to 3 s each on 4 vCPUs, summing to 23 s.", "Its runs, timed or not, include those on the perfect crystal, and any on an element, but not those behind its hull of competing phases."]}}